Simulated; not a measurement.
{"formula": "Ti8S3", "space_group": "C2/m", "property": "a calculation that gave no result", "of": {"calculation": "magnetocrystalline anisotropy", "settings": {"functional": "r2SCAN", "self-consistent": false}}, "method": {"name": "magnetocrystalline anisotropy, for the crystal as relaxed in r²SCAN", "program": "dft"}, "notes": ["The remaining notes are on the crystal's structure and ground state.", "r²SCAN can give a metal moments that are too large, or that the real one lacks, and can choose the wrong order."], "caution": "The crystal's structure or ground state is in some doubt; see the notes after the results.", "structure": {"cell": {"a": 24.968, "b": 3.317, "c": 19.182, "beta": 122.84}, "sites": [["Ti", "4i", 0.0092, 0, 0.4119], ["Ti", "4i", 0.0111, 0, 0.9256], ["Ti", "4i", 0.0602, 0, 0.7807], ["Ti", "4i", 0.1527, 0, 0.7017], ["Ti", "4i", 0.1632, 0, 0.3445], ["Ti", "4i", 0.2001, 0, 0.9684], ["Ti", "4i", 0.2345, 0, 0.5405], ["Ti", "4i", 0.2821, 0, 0.8929], ["Ti", "4i", 0.2957, 0, 0.3726], ["Ti", "4i", 0.3042, 0, 0.75], ["Ti", "4i", 0.3291, 0, 0.1618], ["Ti", "4i", 0.3781, 0, 0.5689], ["Ti", "4i", 0.4051, 0, 0.0851], ["Ti", "4i", 0.4213, 0, 0.9288], ["Ti", "4i", 0.4315, 0, 0.4444], ["Ti", "4i", 0.4496, 0, 0.7777], ["S", "4i", 0.0541, 0, 0.3231], ["S", "4i", 0.107, 0, 0.1847], ["S", "4i", 0.1289, 0, 0.5324], ["S", "4i", 0.1302, 0, 0.0284], ["S", "4i", 0.257, 0, 0.2206], ["S", "4i", 0.4277, 0, 0.3092]], "relaxed_in": "r²SCAN", "starting_structure": "a measured one from the Crystallography Open Database"}, "ground_state": {"method": "r²SCAN", "program": "dft", "energy_above_hull_meV_per_atom": 10, "magnetic_order": "ferrimagnetic", "kind_of_order_is_decided_in_this_method": false}, "notes_on_the_results": {"notes": ["The anisotropy is not settled, since the spins' response to spin–orbit coupling could not be solved.", "The remaining notes are on the crystal's structure and ground state.", "The magnetic order is undecided, since the lowest states are too close to rank with confidence."]}, "run_times": {"this_calculation": ["r²SCAN single point with force-theorem magnetic anisotropy, stopped by an error (44 atoms, 90 k-points, spin-polarised): 12 min on 16 vCPUs (AMD EPYC)."]}}